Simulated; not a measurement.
{"title": "HCl breaking the last Si–N back bond of (*NH)SiF₃, on α-cristobalite SiO₂(101) with 4.9 single silanols per nm²", "sort": "cleavage of the last back bond", "process": "chemical etching, by neutral molecules or atoms in a vacuum, with no ions, light or solvent", "equation": "(*NH)SiF₃ + HCl(g) → *NH₂ + SiClF₃(g)", "notation": "A star marks an atom that is bound to the rest of the solid, a dot a dangling bond, and (g) one molecule or atom in the gas.", "surface": "α-cristobalite SiO₂(101) with 4.9 single silanols per nm². In place of one OH, a further Si atom with F, F and F was bound to the surface through NH.", "molecules": ["HCl, hydrogen chloride"], "series": [{"series": "A molecule breaks one of a surface atom's bonds (the proton's relay: none; the surface: α-cristobalite SiO₂(101) with 4.9 single silanols per nm²; the site: 1; the bond: to *NH (a back bond); the atom's end groups: F₃; the atom's bonds to the solid: 1; the added atom: Si through NH)", "what_changes": "the etchant", "here": "HCl"}, {"series": "A molecule breaks one of a surface atom's bonds (the etchant: HCl; the proton's relay: none; the surface: α-cristobalite SiO₂(101) with 4.9 single silanols per nm²; the site: 1; the bond: to *NH (a back bond); the atom's bonds to the solid: 1; the added atom: Si through NH)", "what_changes": "the atom's end groups", "here": "F₃"}], "method": {"slab": "The slab was cut from the bulk crystal, with two sheets of tetrahedra. Its lowest layers are held at the bulk's places, and their cut bonds are capped with H. Its top was annealed with the learned potential PET-MAD-S 1.6, and r²SCAN+rVV10 then chose among several forms. For this record DFT relaxed all but the 40 held atoms of the slab's 116 (Si₃₃NH₁₆O₆₃F₃), in a periodic cell of 12.86 by 12.86 Å at 99° (1.63 nm²) that is 27.5 Å high. The cell's sides and the held atoms' places were set beforehand, with our DFT code, another plane-wave PAW code.", "dft": "Plane-wave PAW DFT in VASP 6.6.1, with a cutoff of 500 eV, the Γ point alone, Gaussian smearing of 0.01 eV and a dipole correction. Each gas is one molecule in a box, at the same cutoff. The PAW datasets are VASP's Cl_h, F_GW_new, H_GW, N_GW_new, O_GW_new and Si, whose projectors are applied in real space on slabs. Structures were converged on r²SCAN+rVV10's own forces, to 0.03 eV/Å unless a doubt says otherwise, by our optimiser, in which a learned potential only chooses the next point. Each energy is then a single point from a fresh start, with its total moment held at a whole number. Where a closed shell on a slab had orbitals that polarise easily, or a narrow gap, a start with opposed moments was tried too, and a triplet if that won, if the gap was narrow or, in r²SCAN+rVV10, if one atom had filled and empty levels close together. A molecule with a small gap was tried at other total moments. Other methods began from r²SCAN+rVV10's moments, and on a slab kept an open shell's total. The lowest state is given, and that search can miss a lower one. The values in HSE06-D3(BJ), rev-vdW-DF2 and RPBE are such single points on r²SCAN+rVV10's structures, and not those methods' own minima or saddles. RPBE has no dispersion term, so can put a state that dispersion binds, as it does a large adsorbed molecule, far too high. Short launches in RPBE start each run, seed its spins, and print the charges of r²SCAN+rVV10's orbitals, which they then hold still. Their energies and forces, of which VASP can warn, aren't used. HSE06's exact exchange is on VASP's coarser grid (PRECFOCK = Fast), which by an estimate puts about 1% of such cases off by 0.02 to 0.05 eV, or over 10% of a small value.", "search": "Paths were searched with the potential PET-MAD (PET-MAD-S 1.6, learned from r²SCAN without spin), with D3(BJ) added. From 1 choice of reacting atoms it relaxed 151 poses with the bonds half made, tried to climb from 4 of them to saddles, and drove the bonds from 16 other starts, and found 7 paths, repeats included. 4 of the lowest paths were then tried in DFT. The record gives one that runs downhill from the gas if there is one, and otherwise the lowest, preferring those without side reactions. Each saddle has a negative curvature in DFT, and was followed down on both sides. A lower path, or another reaction altogether, may exist. Any barrier between the gas and the path's start wasn't searched for in DFT. Beside those counts, a second search from 21 new starts, with another learned potential, offered DFT one further path. The lowest product was also sought by a second search, from new starts. Adsorbed forms were then sought again, by 113 relaxations on PET-MAD, this time also keeping those in which a proton passes to a base. DFT relaxed 1 of the new forms, which gave the adsorbed complex.", "clusters": "A value “on a cluster” is the slab's in HSE06-D3(BJ), plus the named method's less HSE06-D3(BJ)'s on H5ClF3NSi2, which is cut from each structure around the reacting atoms, with H on its 3 cut bonds. A gas is its own cluster. Those runs are PySCF's, all-electron and scalar-relativistic (X2C), with density fitting and no counterpoise correction. The functionals are in x2c-TZVPPall with added diffuse functions, and the VV10 and rVV10 terms are evaluated on densities that were converged without them. CCSD(T) is on restricted Hartree–Fock orbitals in x2c-TZVPPall, with a frozen core, and without the empty natural orbitals that MP2 and HSE06 hardly fill. MP2 adds those orbitals and the step to x2c-QZVPPall with diffuse functions, without extrapolating. Whatever the cluster leaves out, such as most of a molecule's binding by dispersion, stays the hybrid's. In six steps of deposition, ωB97M-V's values on a cluster lay a mean 0.07 eV (6%) from its values on the whole slab in our DFT code, mostly binding more, and 0.19 eV (25%) for one adsorption.", "zero_point_terms": "They are harmonic, from the vibrations of 9 atoms at and around the reacting bonds, with all the others held. DFT's are from central differences of 0.03 Å, which soften the turning of an X–H, so that a free H₂'s or HF's reads up to about 200i cm⁻¹. "}, "known_errors": ["Where 17 saddles from the same search were set against experiments, mostly for small molecules on silicon and metals, r²SCAN+rVV10's energy from the gas was off by 0.38 eV on average (70% of their mean size), and too low in 16. Against seven measured activation energies of eliminations from silanes, halodisilanes and germanes in the gas, r²SCAN+rVV10 with zero-point terms was off by 0.18 eV on average (8%), and missed our mark on the changes between like reactions (0.28 eV off, or about 100% of their mean size). On those molecules ωB97M-V (7%) and CCSD(T) (5%) met our marks. The highest step of one atom's removal didn't predict the measured activation energies of eight whole etches of Si and SiO₂, and missed our mark. Three of those, all by halogens or their atoms, had a stage for which no path to a stable product was found, and the other five were off by 0.8 eV on average (about 80%). These checks, and any counts of repeated searches, are from calculations in our DFT code, another code. The quickest 26 of 28 steps that were searched afresh in both codes had the same sort of outcome, though in one a search found only a part of the path. Their r²SCAN+rVV10 barriers and other energies differed by a mean 0.018 eV (under 2%), and by at most 0.05 eV but for two reaction energies (0.13 and 0.28 eV), whose searches probably found different products. The other 2 weren't compared.", "In a random 44 steps with a whole barrier, a harder search from another seed moved that by a mean 0.04 eV (3%), and lowered no highest saddle by over 0.05 eV, but in two it found only a barrier 0.3 or 0.5 eV (5 or 48%) higher. Of eight with a partial or stray path, it lowered one by 1.05 eV (75% of those barriers' mean). Of 11 with no barrier, it gave a saddle in one. ", "Energies are electronic ones, extrapolated to no smearing, with no zero-point, thermal or entropy terms and no spin–orbit coupling. They hold for this slab and coverage, and the slab's size wasn't varied for this case.", "A lower adsorbed form may still lie nearby. "], "doubts": ["Some of these results are doubtful; see the notes after them."], "reacting_bonds": {"mechanism_searched": "The reacting Si atom gains Cl, and the N atom from which it parts gains H.", "site_and_mechanism": "directly", "bonds_to_form": ["Si112–Cl117", "N111–H118"], "bonds_to_break": ["Cl117–H118", "Si112–N111"]}, "outcome": "One saddle was found on the path. The step's largest rise is from the adsorbed complex to the products apart.", "values": [{"quantity": "barrier, for a later part of the step", "definition": "The energy of the saddle less that of the adsorbed complex. The path itself starts 0.17 eV above the latter, and no barrier between those two was calculated.", "eV": {"r²SCAN+rVV10": 0.24, "CCSD(T) on a cluster": 0.31, "HSE06-D3(BJ)": 0.25, "rev-vdW-DF2": 0.22, "RPBE": -0.06, "ωB97M-V on a cluster": 0.24}, "agreement": "The slab's 3 methods with dispersion span 0.03 eV, or 12% of r²SCAN+rVV10's value. RPBE, without dispersion, has the opposite sign to r²SCAN+rVV10.", "zero_point_term_to_add_eV": {"r²SCAN+rVV10": 0.08}}, {"quantity": "saddle's energy from the gas, for a later part of the step", "definition": "The energy of the saddle less that of the reactants apart. It's negative where the saddle lies below the gas's level.", "eV": {"r²SCAN+rVV10": -0.21, "CCSD(T) on a cluster": -0.08, "HSE06-D3(BJ)": -0.16, "rev-vdW-DF2": -0.18, "RPBE": -0.07, "ωB97M-V on a cluster": -0.16}, "agreement": "The slab's 3 methods with dispersion agree on the sign, and span 0.05 eV, or 24% of r²SCAN+rVV10's value. RPBE, without dispersion, has the same sign as r²SCAN+rVV10.", "zero_point_term_to_add_eV": {"r²SCAN+rVV10": 0.14}}, {"quantity": "reverse barrier, for a part of the step", "definition": "The energy of the saddle less that of the path's end.", "eV": {"r²SCAN+rVV10": 0.08, "CCSD(T) on a cluster": 0.14, "HSE06-D3(BJ)": 0.12, "rev-vdW-DF2": 0.13, "RPBE": 0.11, "ωB97M-V on a cluster": 0.09}, "agreement": "The slab's 3 methods with dispersion span 0.05 eV.", "zero_point_term_to_add_eV": {"r²SCAN+rVV10": 0.01}}, {"quantity": "largest rise", "definition": "Each method's own largest rise from one state to a later one, between the reactants and the products, among the states that it calculated. In r²SCAN+rVV10 it's from the adsorbed complex to the products apart.", "eV": {"r²SCAN+rVV10": 0.45, "CCSD(T) on a cluster": 0.48, "HSE06-D3(BJ)": 0.45, "rev-vdW-DF2": 0.34, "RPBE": 0.0, "ωB97M-V on a cluster": 0.46}, "agreement": "The slab's 3 methods with dispersion span 0.11 eV, or 24% of r²SCAN+rVV10's value.", "zero_point_term_to_add_eV": {"r²SCAN+rVV10": 0.06}}, {"quantity": "adsorption energy", "definition": "The energy of the adsorbed complex less that of the reactants apart. It's negative where the gas binds, before it reacts. Only places near the reacting sites were searched.", "eV": {"r²SCAN+rVV10": -0.44, "CCSD(T) on a cluster": -0.39, "HSE06-D3(BJ)": -0.41, "rev-vdW-DF2": -0.39, "RPBE": 0.0, "ωB97M-V on a cluster": -0.4}, "agreement": "The slab's 3 methods with dispersion agree on the sign, and span 0.05 eV, or 11% of r²SCAN+rVV10's value.", "zero_point_term_to_add_eV": {"r²SCAN+rVV10": 0.06}}, {"quantity": "reaction energy", "definition": "The energy of the products apart less that of the reactants apart. It's negative where the step releases energy. The surface after was relaxed from this path's end, and may not be in its lowest form.", "eV": {"r²SCAN+rVV10": 0.01, "CCSD(T) on a cluster": 0.08, "HSE06-D3(BJ)": 0.04, "rev-vdW-DF2": -0.05, "RPBE": -0.3, "ωB97M-V on a cluster": 0.06}, "agreement": "The slab's 3 methods with dispersion disagree on the sign, and span 0.09 eV.", "zero_point_term_to_add_eV": {"r²SCAN+rVV10": 0.12}}, {"quantity": "reaction energy before anything leaves", "definition": "The energy of the path's end less that of the reactants apart.", "eV": {"r²SCAN+rVV10": -0.29, "CCSD(T) on a cluster": -0.22, "HSE06-D3(BJ)": -0.28, "rev-vdW-DF2": -0.3, "RPBE": -0.18, "ωB97M-V on a cluster": -0.25}, "agreement": "The slab's 3 methods with dispersion agree on the sign, and span 0.02 eV, or 7% of r²SCAN+rVV10's value. RPBE, without dispersion, has the same sign as r²SCAN+rVV10.", "zero_point_term_to_add_eV": {"r²SCAN+rVV10": 0.13}}, {"quantity": "desorption energy of what leaves", "definition": "The energy of the products apart less that of the path's end. It includes the surface's relaxation afterwards, and no barrier to it was searched for.", "eV": {"r²SCAN+rVV10": 0.3, "CCSD(T) on a cluster": 0.31, "HSE06-D3(BJ)": 0.32, "rev-vdW-DF2": 0.25, "RPBE": -0.12, "ωB97M-V on a cluster": 0.31}, "agreement": "The slab's 3 methods with dispersion agree on the sign, and span 0.07 eV, or 23% of r²SCAN+rVV10's value. RPBE, without dispersion, has the opposite sign to r²SCAN+rVV10.", "zero_point_term_to_add_eV": {"r²SCAN+rVV10": -0.01}}], "notes": ["The search met a form of the surface 0.12 eV below the one that it began from, and energies count from the lower. A state that doesn't share that form may be too high by about as much.", "Where two minima follow each other on the path, the saddle between them wasn't located. They can differ in conformation or in bonding.", "A separate search over sites and conformers found no product of this equation alone that lies more than 0.05 eV below this path's.", "No rate is given, since the barrier or the vibrations that were calculated don't support one."], "states": {"about": "All of these are r²SCAN+rVV10's, unless a key names another method. An atom's number is its place in the cell, and a bonded neighbour is any atom within about 1.3 times the sum of the covalent radii, which at a saddle can be a mere contact. Energies count from the surface before the step, with any arriving gas far away. An imaginary wavenumber is from DFT's curvature along a direction that the optimiser's model gave, so its size is roughly a lower limit. Stiff vibrations are the harmonic ones above 1300 cm⁻¹, of the atoms around the reacting bonds alone. A slab's gap and edges are those of the whole thin slab at its k-points, surface states and underside included, so they aren't the material's own. Where a molecule has no bound empty level, its LUMO is a state of its box. The dipole is the whole cell's, and is positive where its positive end is on top. Bader's charges are from VASP's smooth valence density, in basins that critic2 found, and in tests lay up to 0.23 e from those of our DFT code (about 6% of Si's, and 10% of H's). ", "in_order": [{"state": "the surface before the step", "is": "a minimum", "lengths_Å": {"Si112–N111": 1.67}, "stiff_vibrations_per_cm": [3448], "bonded_neighbours_Å": {"N111": "H116 1.02, Si112 1.67, Si81 1.71", "Si112": "F114 1.57, F113 1.58, F115 1.58, N111 1.67"}, "bader_charges_e": {"N111": -2.02, "Si112": 3.23}, "gap_eV": {"r²SCAN+rVV10": 6.28, "HSE06-D3(BJ)": 7.25}, "band_edges_from_the_vacuum_eV": {"r²SCAN+rVV10": {"highest_filled": -7.88, "lowest_empty": -1.61}, "HSE06-D3(BJ)": {"highest_filled": -8.71, "lowest_empty": -1.47}}, "dipole_e_Å": -0.12, "angles_deg": {"Si112–N111–Si81": 131}}, {"state": "the arriving gas", "is": "a molecule of HCl", "lengths_Å": {"Cl117–H118": 1.28}, "stiff_vibrations_per_cm": [2979], "bonded_neighbours_Å": {"Cl117": "H118 1.28", "H118": "Cl117 1.28"}, "bader_charges_e": {"Cl117": -0.3, "H118": 0.3}, "homo_lumo_gap_eV": {"r²SCAN+rVV10": 7.79, "HSE06-D3(BJ)": 8.3}}, {"state": "the adsorbed complex", "is": "a minimum off the path, the lowest that was found with the gas whole, which may lie at another site", "energy_eV": -0.44, "lengths_Å": {"Cl117–H118": 1.33, "H118–O97": 1.68, "Cl117–H102": 2.34}, "stiff_vibrations_per_cm": [2293, 3484], "bonded_neighbours_Å": {"O97": "H101 0.97, Si73 1.64", "H102": "O98 0.97", "Cl117": "H118 1.33", "H118": "Cl117 1.33"}, "bader_charges_e": {"O97": -1.48, "H102": 0.64, "Cl117": -0.43, "H118": 0.42, "sum over the atoms from the gas": -0.01}, "gap_eV": {"r²SCAN+rVV10": 6.25, "HSE06-D3(BJ)": 7.24}, "dipole_e_Å": -0.32}, {"state": "the path's start", "is": "a minimum", "energy_eV": -0.27, "lengths_Å": {"Si112–Cl117": 2.07, "N111–H118": 1.03, "Cl117–H118": 2.65, "Si112–N111": 2.1}}, {"state": "the saddle", "is": "a saddle", "energy_eV": -0.21, "lengths_Å": {"Si112–Cl117": 2.02, "N111–H118": 1.02, "Cl117–H118": 2.85, "Si112–N111": 2.67}, "angles_deg": {"H118–Cl117–Si112": 76, "N111–Si112–Cl117": 80, "Cl117–H118–N111": 91, "Si112–N111–H118": 103}, "stiff_vibrations_per_cm": [1570, 3472, 3547], "bonded_neighbours_Å": {"N111": "H116 1.02, H118 1.02, Si81 1.72", "Si112": "F114 1.57, F113 1.58, F115 1.58, Cl117 2.02", "Cl117": "Si112 2.02", "H118": "N111 1.02"}, "bader_charges_e": {"N111": -1.64, "Si112": 3.19, "Cl117": -0.74, "H118": 0.48}, "gap_eV": {"r²SCAN+rVV10": 5.98, "HSE06-D3(BJ)": 6.87}, "dipole_e_Å": -0.1}, {"state": "intermediate 1", "is": "a minimum", "energy_eV": -0.21, "lengths_Å": {"Si112–Cl117": 2.01, "N111–H118": 1.01, "Cl117–H118": 2.93, "Si112–N111": 2.91}}, {"state": "the path's end", "is": "a minimum", "energy_eV": -0.29, "lengths_Å": {"Si112–Cl117": 1.99, "N111–H118": 1.02, "Cl117–H118": 6.54, "Si112–N111": 4.12}, "stiff_vibrations_per_cm": [1583, 3485, 3581], "bonded_neighbours_Å": {"N111": "H116 1.01, H118 1.02, Si81 1.71", "Si112": "F113 1.56, F115 1.56, F114 1.58, Cl117 1.99", "Cl117": "Si112 1.99", "H118": "N111 1.02"}, "bader_charges_e": {"N111": -1.68, "Si112": 3.2, "Cl117": -0.72, "H118": 0.49}, "gap_eV": {"r²SCAN+rVV10": 5.93, "HSE06-D3(BJ)": 6.83}, "dipole_e_Å": 0.11}, {"state": "the surface after the step", "is": "a minimum", "lengths_Å": {"N111–H118": 1.02}, "stiff_vibrations_per_cm": [1583, 3484, 3585], "bonded_neighbours_Å": {"N111": "H116 1.01, H118 1.02, Si81 1.71", "H118": "N111 1.02"}, "bader_charges_e": {"N111": -1.69, "H118": 0.5}, "gap_eV": {"r²SCAN+rVV10": 6.04, "HSE06-D3(BJ)": 6.97}, "band_edges_from_the_vacuum_eV": {"r²SCAN+rVV10": {"highest_filled": -7.45, "lowest_empty": -1.41}, "HSE06-D3(BJ)": {"highest_filled": -8.25, "lowest_empty": -1.28}}, "dipole_e_Å": 0.08}, {"state": "the leaving gas", "is": "a molecule of SiClF₃", "lengths_Å": {"Si112–Cl117": 2.0}, "bonded_neighbours_Å": {"Si112": "F115 1.57, F113 1.57, F114 1.57, Cl117 2.00", "Cl117": "Si112 2.00"}, "bader_charges_e": {"Si112": 3.22, "Cl117": -0.73}, "homo_lumo_gap_eV": {"r²SCAN+rVV10": 8.68, "HSE06-D3(BJ)": 9.21}}]}, "structures": {"about": "Positions in Å of the reacting groups and the atoms that hold them, with the vacuum along +z. The minima and saddles are r²SCAN+rVV10's. The slab is periodic in its plane, so two bonded atoms may be printed a cell apart.", "the path's start": "Si81 5.04 12.35 12.73; N111 4.67 11.61 14.29; Si112 4.42 12.74 16.04; F113 4.24 13.64 17.36; F114 6.01 12.83 15.98; F115 3.51 13.68 15.10; H116 5.33 10.87 14.54; Cl117 3.50 11.05 16.82; H118 3.77 11.14 14.19", "the saddle": "Si81 5.08 12.32 12.77; N111 4.93 11.61 14.33; Si112 4.22 13.08 16.45; F113 3.85 14.02 17.66; F114 5.73 13.42 16.19; F115 3.23 13.58 15.32; H116 5.81 11.26 14.69; Cl117 3.83 11.23 17.15; H118 4.27 10.84 14.36", "the path's end": "Si81 4.99 12.25 12.77; N111 4.58 11.47 14.23; Si112 4.68 15.13 16.11; F113 6.10 15.59 16.59; F114 4.45 13.66 16.65; F115 4.67 15.04 14.55; H116 4.69 11.95 15.11; Cl117 3.27 16.35 16.79; H118 4.87 10.50 14.33"}, "notes_on_the_results": {"doubts": ["At the path's start Cl117–H118 parted already. No saddle was located for that, and one may lie higher."]}, "run_times": ["relaxations with the learned potential PET-MAD and D3(BJ) (116 atoms): 132 s on 8 vCPUs (AMD EPYC).", "search for the step's paths with the learned potential PET-MAD and D3(BJ) (118 atoms): 3,625 s on 16 vCPUs (AMD EPYC).", "starts for a second search with the learned potential PET-MAD and D3(BJ) (118 atoms): 464 s on 8 vCPUs (AMD EPYC).", "searches for saddles and their ends with a learned potential, and not DFT (118 atoms): 55 s on one shared H100.", "single points on a second search's paths with the learned potential PET-MAD and D3(BJ) (118 atoms): 130 s on 4 vCPUs (AMD EPYC).", "search for the lowest product with the learned potential PET-MAD and D3(BJ) (118 atoms): 676 s on 16 vCPUs (AMD EPYC).", "first guesses at the step's saddles with the learned potential PET-MAD and D3(BJ) (118 atoms): 364 s on 16 vCPUs (AMD EPYC).", "relaxations with a learned potential, and not DFT (113 atoms): 29 s on one shared H100.", "checks of the proposed structures with the learned potential PET-MAD and D3(BJ) (118 atoms): 69 s on 8 vCPUs (AMD EPYC).", "search for adsorbed complexes with the learned potential PET-MAD and D3(BJ) (118 atoms): 486 s on 16 vCPUs (AMD EPYC).", "single points of a molecule or a capped cluster in HSE06-D3(BJ), ωB97M-V, r²SCAN+rVV10, in a triple-zeta basis, in PySCF, 7 runs (2 to 12 atoms): 6 to 81 s each on 8 vCPUs (AMD EPYC, Intel Xeon).", "CCSD(T) of a molecule or a capped cluster in a triple-zeta basis, with MP2 in a quadruple-zeta one, in PySCF, 4 runs (2 to 10 atoms): 8 to 116 s each on 8 vCPUs (AMD EPYC, Intel Xeon).", "CCSD(T) of a molecule or a capped cluster in a triple-zeta basis, with MP2 in a quadruple-zeta one, in PySCF, 3 runs (12 atoms): 149 to 201 s each on 16 vCPUs (AMD EPYC)."]}